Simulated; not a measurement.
{"formula": "BaTeS3", "space_group": "Pnma", "property": "relaxed structure and formation energy", "method": {"name": "r²SCAN+rVV10", "program": "dft", "known_error": "On compounds with a large volume per atom in our tests, it missed measured formation enthalpies by 0.06 eV per atom and volumes by 1.7% on average. Its competing phases and elements may have used any of our builds. Put on one zero, their energies agreed within 0.13 meV per atom in nine of ten, but about one magnetic run in fifty ended in another state."}, "notes": ["A learned potential took the relaxation's first steps, and DFT finished it. No distortion of lower symmetry was looked for, except any that an order of spins or orbitals brings, so the crystal may be unstable against one.", "The values with spin–orbit coupling rest on a further run, with no atom moved. All the others leave it out.", "The hull is built from a list of measured and predicted phases of these elements, in the same method. Most of those were relaxed by a learned potential and then loosely by DFT, which in a few left the potential's cell as it was.", "A label such as S1 counts that element's sites, in the structure's order.", "The formation energy is relative to bcc Ba, trigonal Te and orthorhombic S₈.", "Our list of phases has no other structure of this formula, so none was compared.", "The gap in r²SCAN+rVV10 is typically 20 to 30% too narrow, by our tests."], "values": {"formation_energy_eV_per_atom": -1.089, "energy_above_hull_meV_per_atom": 0, "cohesive_energy_eV_per_atom": 3.88, "band_gap_eV": 2.12, "gap_is_direct": false, "least_direct_gap_eV": 2.35, "density_g_per_cm3": 4.25, "volume_Å3_per_atom": 28.22, "magnetic_order": "none", "formation_energy_with_spin_orbit_eV_per_atom": -1.083, "band_gap_with_spin_orbit_eV": 2.09, "least_direct_gap_with_spin_orbit_eV": 2.3, "dimensions_of_bonding": 3, "is_polar": false, "nearest_neighbours_Å": {"Te–S": 2.37, "Ba–S": 3.27}, "neighbours": {"Ba": "9 S at 3.27 to 3.59 Å", "Te": "3 S (1 at 2.37 and 2 at 2.38 Å) [TeS₃ trigonal pyramid]", "S1": "1 Te at 2.37 Å and 3 Ba (1 at 3.27 and 2 at 3.59 Å)", "S2": "1 Te at 2.38 Å and 3 Ba (1 at 3.28 and 2 at 3.38 Å)"}, "lowest_mixture_of_other_formulas": [{"formula": "BaS3", "space_group": "P-42_1m", "share_of_atoms": 0.8, "formation_energy_eV_per_atom": -1.321, "structure_is_from": "the Materials Project"}, {"formula": "Te", "share_of_atoms": 0.2}], "energy_above_that_mixture_meV_per_atom": -33}, "structure": {"cell": {"a": 7.435, "b": 6.912, "c": 10.981}, "sites": [["Ba", "4c", 0.245, 0.25, 0.0869], ["Te", "4c", 0.4767, 0.25, 0.7552], ["S", "4c", 0.1309, 0.25, 0.5556], ["S", "8d", 0.1232, 0.514, 0.8416]], "relaxed_in": "r²SCAN+rVV10", "before_relaxation": {"source": "a calculated one from the Materials Project", "space_group": "Pnma", "cell": {"a": 7.565, "b": 6.986, "c": 11.076}, "sites": [["Ba", "4c", 0.2437, 0.25, 0.0862], ["Te", "4c", 0.4796, 0.25, 0.755], ["S", "4c", 0.1273, 0.25, 0.5568], ["S", "8d", 0.122, 0.5119, 0.8408]]}}, "notes_on_the_results": {"notes": ["Through its 9 S, Ba shares edges with 6 Ba and 3 Te, and corners with 6 Ba and 3 Te. Through its 3 S, Te shares edges with 3 Ba, and corners with 3 Ba.", "The relaxed crystal is itself among the listed phases, one from the Materials Project, and the Materials Project or the COD lists a sample in its space group.", "No moments survive from a start with parallel spins.", "The band gap is indirect, from a point near k = (0, 0.42, 0) to a point near k = (0.08, 0, 0.37). The least direct gap lies at a point near k = (0, 0, 0.26). Here k is in the reciprocal axes of the conventional cell."]}, "run_times": {"relaxation_and_ground_state": ["r²SCAN+rVV10 single point, 2 runs (20 atoms): 9 s (24 k-points, spin-polarised) and 10 s (72 k-points) on 16 vCPUs (AMD EPYC).", "r²SCAN+rVV10 single point (20 atoms, 18 k-points): 11 s on 4 vCPUs (AMD EPYC).", "r²SCAN+rVV10 relaxation (20 atoms, 24 k-points, 6 steps): 10 s on 16 vCPUs (AMD EPYC).", "r²SCAN+rVV10 single point with band energies, 3 runs (20 atoms, 24 k-points): from 8 s (bands at 14 k-points) to 14 s (bands at 44 k-points) on 16 vCPUs (AMD EPYC), summing to 31 s.", "r²SCAN+rVV10+SOC single point with band energies (20 atoms, 18 k-points, bands at 16 k-points): 20 s on 16 vCPUs (AMD EPYC).", "Together these used 22 vCPU-minutes."]}}